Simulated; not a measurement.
{"material": "amorphous SiO₂/largely crystalline HfO₂ with an oxide layer of Ce, at 10.9×10¹⁴ cations/cm²", "family": "thinner and thicker dipole layers between amorphous silica and largely crystalline hafnia", "design": {"dopant": "Ce", "codopant": null, "share": 50, "cations": 12}, "added_cations_1e14_per_cm2": {"Ce": 10.88}, "method": "Learned potentials made this structure. NEP89 quenched the two films, and PET-MAD relaxed them, and then, with every mass set to 25 u, melted the middle of the stack at 5000 K, held it at 3200 K for 4.5 ps, cooled it to 1400 K in 9 ps and then to 100 K, and relaxed it. r²SCAN at 500 eV (PAW, Γ point, dipole correction) then relaxed it for up to 12 steps, towards 0.12 eV/Å. Atoms tagged 0 stayed where the potentials put them, and those tagged 2 moved as one body. The undoped stacks' and crystalline oxides' values were calculated beforehand in the DFT code, with the same PAW files. A threshold shift is the vacuum step of a blank, which is the same stack with a layer of HfO₂, less this stack's. The blank's layer has as many cations as this one. What HSE06 adds to the blank is taken from a blank with eight. No cell was tested for whether bonds still join the silica to the hafnia.", "check_against_measurements": "At this dose the method failed its check. With La, Al and Y, mean shifts from the blank were 0.37 V off, where predicting no shift gives 0.29, though the three came out in the measured order. From the stack with no layer, which wasn't the check's zero, they were 0.20 V off. The measured values were interpolated or scaled from other doses, and the other elements and quantities are unchecked at this one. No measured shift was compared for Ce.", "limits": "There is no silicon channel, gate metal or fixed charge, and the layer was put at the interface by hand. The potentials have no explicit long-range electrostatics. PET-MAD's energies favour large dipoles more than r²SCAN's do, so it probably exaggerates differences between layers. The slab's free faces can set its gap. The melt's height is fixed by an assumed volume for each oxide, which the added thickness mostly repeats.", "note": "This is one small glass. Its step scatters from glass to glass by 0.6 to 1.2 V, depending on the layer, so only the mean of many is a prediction. A state's shares are as the DFT code divides it among the atoms, and another division would give other shares.", "zero_of_the_shifts": "The blank only adds HfO₂ to HfO₂, which should shift nothing, yet its vacuum step lies 0.41 ± 0.05 V from that of the stack with no layer, for an unknown cause. So the zero of these shifts is unsure by about that much, and those from the blank were mostly more negative than the measured ones.", "threshold_shift_of_all_cells_V": {"mean": -0.742, "standard_error": 0.063, "cells": 125, "mean_from_the_stack_with_no_layer": -0.341}, "r2SCAN": {"vacuum_step_hafnia_less_silica_eV": 0.155, "slab_gap_eV": 0.341, "highest_filled_state_shares": {"O": 0.94, "Si": 0.0, "Hf": 0.06, "Ce": 0.0}, "lowest_empty_state_shares": {"O": 0.04, "Si": 0.0, "Hf": 0.0, "Ce": 0.96}, "threshold_shift_V": -0.716, "largest_force_left_eV_per_angstrom": 0.292, "dopants": {"Ce": {"effective_coordination_number": 5.49, "oxygen_bond_angstrom": 2.242, "share_of_its_oxygens_on_Si": 0.42, "share_of_its_oxygens_on_Hf": 0.52}}, "Si_O_Si_bridges": 37, "oxygens_on_one_Si": 22, "O_O_bonds": 0}, "structure_from_the_learned_potentials": {"cell_angstrom": [10.5, 10.5, 31.0], "elements": "O O Si Si Si O O O Si O O Si O O Si O Si O Si Si O O O O O Si O Si O O O O Si O Si Si O O Si O O O O Si O O O O O O Si O O Si O O O O O O Si O Si O Si Si O O O Si Si O O O O O O O Hf O O Hf O Hf O Hf Hf O Hf O Hf Hf O O Hf O O O Hf O O O O O O Hf O O Hf O O Hf O O Hf O Hf O Hf O Hf Hf Hf O Hf O Hf O O O Hf O O O O O O O O O Hf O O Hf O Ce O Ce O Ce O O Ce O O O Ce Ce O O O O O O O O O O Ce Ce Ce O Ce O O Ce O O O Ce", "tags": "111000111001100110111010000111100000001000100111101011110011111010111000221111211121221112211211222122211221112111112111122122111212121122111112111111111111111111111111111111111111", "positions_angstrom": [[8.102, 8.784, 10.616], [9.486, 0.385, 10.835], [0.529, 5.853, 11.049], [5.177, 0.056, 6.838], [10.236, 8.836, 7.224], [8.065, 0.122, 8.537], [1.585, 2.327, 10.261], [2.244, 10.274, 10.253], [6.146, 1.476, 14.888], [1.141, 4.42, 7.617], [4.697, 5.555, 5.657], [1.51, 3.134, 11.672], [0.201, 10.477, 15.355], [2.021, 5.082, 5.252], [1.091, 3.98, 6.051], [8.648, 3.0, 9.853], [1.334, 6.565, 13.998], [6.965, 6.523, 6.801], [8.998, 9.91, 9.689], [4.734, 5.025, 9.37], [1.251, 6.216, 9.63], [5.476, 10.496, 8.401], [7.955, 6.669, 9.205], [4.266, 1.364, 6.439], [8.49, 2.088, 6.808], [3.159, 6.142, 5.783], [2.283, 10.496, 5.467], [5.293, 0.494, 9.948], [2.847, 3.092, 15.924], [3.188, 4.549, 9.157], [5.36, 4.085, 10.511], [9.384, 10.019, 6.428], [2.674, 8.983, 5.981], [4.204, 9.258, 6.558], [2.622, 1.268, 6.451], [8.585, 3.684, 6.464], [8.774, 4.814, 7.645], [2.877, 6.382, 7.37], [2.479, 1.204, 9.573], [6.706, 0.15, 6.232], [2.934, 7.616, 5.099], [1.292, 8.655, 6.812], [6.412, 1.658, 16.477], [8.154, 0.487, 6.959], [1.854, 2.555, 5.872], [9.671, 6.672, 11.17], [4.681, 6.501, 10.022], [7.497, 5.509, 19.025], [3.04, 0.398, 12.727], [9.471, 7.399, 7.031], [3.134, 9.814, 11.537], [7.084, 4.106, 5.873], [0.23, 5.771, 14.845], [7.961, 8.444, 15.804], [4.062, 1.601, 9.882], [2.739, 8.276, 11.721], [10.009, 3.853, 5.618], [5.543, 4.683, 8.021], [10.367, 1.695, 18.191], [0.356, 4.254, 11.23], [8.205, 7.142, 10.711], [10.34, 5.422, 17.629], [0.254, 8.857, 15.188], [2.164, 1.002, 8.011], [7.032, 5.332, 13.016], [2.068, 5.464, 8.433], [2.946, 3.71, 12.157], [4.732, 9.778, 10.925], [7.199, 6.631, 11.9], [8.352, 6.4, 7.663], [6.032, 5.204, 6.547], [10.206, 9.215, 8.804], [9.453, 3.34, 24.256], [1.947, 10.2, 23.638], [2.441, 1.374, 18.311], [9.368, 6.786, 20.736], [4.636, 0.957, 22.082], [7.679, 3.19, 19.904], [3.39, 8.6, 24.086], [4.635, 6.81, 16.457], [7.61, 1.288, 14.144], [8.87, 8.694, 20.42], [10.031, 8.684, 25.901], [5.954, 3.807, 23.024], [1.978, 1.605, 25.562], [3.158, 1.564, 23.9], [6.363, 10.326, 18.342], [4.956, 5.591, 23.134], [3.464, 8.471, 20.199], [4.207, 3.382, 24.052], [8.764, 1.421, 24.052], [0.688, 0.069, 21.958], [0.838, 8.185, 16.524], [6.888, 4.756, 24.797], [6.066, 10.258, 22.998], [2.468, 5.102, 22.012], [9.844, 7.034, 24.015], [7.29, 7.747, 25.827], [6.015, 6.62, 24.876], [8.034, 7.031, 16.644], [9.958, 10.175, 23.761], [1.582, 3.556, 23.763], [2.058, 8.652, 25.716], [7.652, 9.517, 21.878], [4.667, 6.835, 19.958], [0.704, 6.926, 25.476], [1.801, 6.816, 23.778], [2.101, 1.742, 22.052], [8.689, 4.906, 20.599], [2.911, 6.315, 14.352], [1.97, 5.031, 25.785], [6.583, 3.265, 18.12], [8.397, 3.567, 16.828], [4.857, 9.861, 19.816], [9.209, 1.861, 19.868], [5.44, 1.69, 18.831], [8.797, 5.244, 24.017], [2.105, 10.165, 20.412], [1.136, 3.541, 21.7], [0.127, 8.651, 21.818], [0.882, 6.828, 21.889], [3.101, 5.176, 24.077], [0.59, 3.388, 25.457], [0.272, 2.589, 15.775], [8.46, 8.543, 24.422], [9.973, 1.423, 25.744], [1.159, 6.887, 18.115], [10.307, 5.051, 22.28], [4.97, 4.442, 18.738], [7.457, 10.337, 24.42], [3.892, 4.968, 20.378], [9.994, 5.214, 25.797], [7.731, 4.551, 22.267], [5.474, 8.392, 23.639], [7.572, 6.915, 23.502], [2.984, 8.193, 22.123], [4.019, 6.767, 25.138], [4.385, 0.024, 24.324], [6.101, 4.641, 16.577], [6.723, 8.388, 14.767], [9.05, 5.342, 16.008], [6.944, 1.971, 23.287], [7.296, 8.688, 19.148], [0.765, 10.273, 25.35], [9.918, 0.002, 20.219], [8.969, 1.469, 16.272], [5.398, 5.306, 13.284], [4.226, 8.747, 15.441], [9.241, 8.419, 14.799], [3.813, 1.479, 20.23], [2.464, 5.321, 17.505], [7.986, 5.481, 14.278], [1.937, 1.406, 14.585], [9.919, 1.769, 22.072], [1.815, 6.685, 20.081], [5.376, 0.109, 14.402], [4.18, 4.798, 15.786], [5.094, 2.923, 12.137], [4.881, 8.262, 13.152], [2.632, 8.484, 18.336], [8.0, 9.796, 16.684], [7.277, 3.87, 12.346], [5.371, 9.151, 17.114], [6.399, 1.14, 10.961], [2.414, 3.555, 19.972], [1.409, 6.195, 12.371], [7.929, 1.164, 18.463], [0.732, 2.281, 12.802], [1.143, 10.142, 18.313], [8.855, 2.364, 11.512], [3.912, 6.585, 12.07], [2.842, 10.374, 15.684], [1.406, 3.408, 17.68], [1.144, 8.204, 13.999], [4.918, 3.563, 21.275], [6.52, 9.474, 12.882], [10.398, 8.406, 18.878], [5.204, 2.684, 14.309], [10.264, 3.632, 20.094], [6.095, 6.691, 18.144]]}, "structure_after_r2SCAN": {"cell_angstrom": [10.5, 10.5, 31.0], "elements": "O O Si Si Si O O O Si O O Si O O Si O Si O Si Si O O O O O Si O Si O O O O Si O Si Si O O Si O O O O Si O O O O O O Si O O Si O O O O O O Si O Si O Si Si O O O Si Si O O O O O O O Hf O O Hf O Hf O Hf Hf O Hf O Hf Hf O O Hf O O O Hf O O O O O O Hf O O Hf O O Hf O O Hf O Hf O Hf O Hf Hf Hf O Hf O Hf O O O Hf O O O O O O O O O Hf O O Hf O Ce O Ce O Ce O O Ce O O O Ce Ce O O O O O O O O O O Ce Ce Ce O Ce O O Ce O O O Ce", "tags": "111000111001100110111010000111100000001000100111101011110011111010111000221111211121221112211211222122211221112111112111122122111212121122111112111111111111111111111111111111111111", "positions_angstrom": [[8.126, 8.804, 10.58], [9.489, 0.36, 10.861], [0.665, 5.942, 11.027], [5.177, 0.056, 6.838], [10.236, 8.836, 7.224], [8.065, 0.122, 8.537], [1.654, 2.474, 10.16], [2.348, 10.434, 10.347], [6.526, 1.608, 14.637], [1.141, 4.42, 7.617], [4.697, 5.555, 5.657], [1.613, 3.152, 11.641], [0.785, 10.706, 15.087], [2.021, 5.082, 5.252], [1.091, 3.98, 6.051], [8.894, 2.978, 9.734], [1.779, 6.704, 13.776], [6.965, 6.523, 6.801], [9.023, 9.936, 9.675], [4.749, 5.248, 9.306], [1.189, 6.264, 9.527], [5.476, 10.496, 8.401], [8.046, 6.67, 9.212], [4.266, 1.364, 6.439], [8.49, 2.088, 6.808], [3.159, 6.142, 5.783], [2.283, 10.496, 5.467], [5.358, 0.649, 9.86], [3.378, 3.376, 15.732], [3.22, 4.663, 9.231], [5.304, 4.587, 10.677], [9.384, 10.019, 6.428], [2.674, 8.983, 5.981], [4.204, 9.258, 6.558], [2.622, 1.268, 6.451], [8.585, 3.684, 6.464], [8.774, 4.814, 7.645], [2.877, 6.382, 7.37], [2.541, 1.303, 9.544], [6.706, 0.15, 6.232], [2.934, 7.616, 5.099], [1.292, 8.655, 6.812], [7.129, 2.025, 16.06], [8.154, 0.487, 6.959], [1.854, 2.555, 5.872], [9.792, 6.752, 11.219], [4.757, 6.79, 9.74], [8.04, 5.64, 18.664], [3.289, 0.32, 12.809], [9.471, 7.399, 7.031], [3.32, 9.861, 11.518], [7.084, 4.106, 5.873], [0.638, 6.01, 14.654], [8.568, 8.72, 15.359], [4.128, 1.746, 9.784], [3.075, 8.292, 11.492], [10.009, 3.853, 5.618], [5.543, 4.683, 8.021], [11.047, 1.933, 17.818], [0.51, 4.345, 11.294], [8.333, 7.18, 10.688], [10.834, 5.76, 17.387], [0.908, 9.102, 14.853], [2.164, 1.002, 8.011], [7.329, 5.384, 12.933], [2.068, 5.464, 8.433], [3.076, 3.443, 12.28], [4.895, 9.967, 10.898], [7.27, 6.641, 11.795], [8.352, 6.4, 7.663], [6.032, 5.204, 6.547], [10.206, 9.215, 8.804], [10.285, 3.625, 23.807], [2.779, 10.486, 23.188], [3.102, 1.788, 18.052], [10.098, 7.058, 20.234], [5.442, 1.356, 21.695], [8.405, 3.367, 19.538], [4.222, 8.886, 23.636], [5.131, 7.061, 16.154], [7.697, 1.342, 13.495], [9.641, 8.986, 19.965], [10.863, 8.97, 25.451], [6.777, 4.092, 22.568], [2.81, 1.891, 25.113], [3.99, 1.849, 23.45], [7.036, 10.544, 18.002], [5.772, 5.872, 22.652], [4.181, 8.75, 19.773], [5.039, 3.668, 23.602], [9.596, 1.707, 23.602], [1.496, 0.327, 21.534], [1.686, 8.443, 16.105], [7.72, 5.042, 24.347], [6.882, 10.589, 22.562], [3.246, 5.413, 21.566], [10.676, 7.32, 23.565], [8.122, 8.033, 25.378], [6.847, 6.906, 24.426], [8.6, 7.375, 16.285], [10.79, 10.461, 23.311], [2.414, 3.842, 23.313], [2.89, 8.937, 25.266], [8.425, 9.955, 21.326], [5.381, 7.11, 19.509], [1.536, 7.212, 25.026], [2.633, 7.101, 23.328], [2.882, 2.024, 21.604], [9.428, 5.184, 20.109], [3.33, 6.356, 14.12], [2.802, 5.317, 25.336], [7.25, 3.68, 17.842], [9.09, 3.74, 16.657], [5.594, 10.139, 19.462], [9.929, 2.082, 19.55], [6.217, 1.963, 18.431], [9.629, 5.529, 23.567], [2.892, 10.425, 19.97], [1.891, 3.814, 21.291], [0.875, 8.916, 21.369], [1.637, 7.108, 21.509], [3.933, 5.462, 23.627], [1.422, 3.674, 25.007], [0.863, 2.84, 15.448], [9.292, 8.829, 23.973], [10.805, 1.709, 25.294], [1.718, 7.192, 17.765], [11.084, 5.339, 21.826], [5.434, 4.682, 18.123], [8.289, 10.622, 23.97], [4.621, 5.268, 19.973], [10.826, 5.5, 25.348], [8.541, 4.842, 21.803], [6.306, 8.677, 23.189], [8.406, 7.223, 23.031], [3.779, 8.488, 21.685], [4.851, 7.053, 24.688], [5.217, 0.31, 23.874], [7.006, 5.126, 16.257], [7.464, 8.583, 14.195], [9.448, 5.568, 15.795], [7.771, 2.26, 22.84], [7.997, 8.884, 18.732], [1.597, 10.559, 24.9], [10.758, 0.267, 19.82], [9.586, 1.676, 16.063], [5.758, 5.39, 13.4], [4.391, 9.001, 15.478], [9.921, 8.636, 14.504], [4.563, 1.801, 19.83], [2.987, 5.628, 17.162], [8.522, 5.518, 13.964], [2.442, 1.783, 14.379], [10.721, 2.057, 21.646], [2.514, 7.056, 19.66], [5.729, 0.206, 14.441], [4.774, 5.043, 15.657], [5.353, 3.032, 12.004], [5.17, 8.462, 13.09], [3.376, 8.752, 17.858], [8.48, 10.098, 16.178], [7.433, 3.944, 12.178], [6.01, 9.293, 16.84], [6.489, 1.361, 10.772], [3.126, 3.888, 19.588], [1.745, 6.282, 12.176], [8.722, 1.2, 18.142], [0.813, 2.221, 12.678], [1.915, 10.499, 17.883], [9.109, 2.444, 11.434], [4.409, 6.775, 11.967], [3.275, 10.742, 15.794], [1.959, 3.734, 17.464], [1.734, 8.367, 13.67], [5.758, 3.901, 20.743], [6.757, 9.777, 12.67], [11.021, 8.761, 18.345], [5.45, 2.741, 14.135], [11.001, 3.863, 19.654], [6.764, 7.083, 17.732]]}, "run_times": ["melt and quench of 2 cells with the learned potential PET-MAD, 64 runs (180 atoms): 2,544 to 5,465 s each on 4 vCPUs (AMD EPYC, Intel Xeon).", "r²SCAN relaxation, 127 runs (180 atoms): 558 to 12,392 s each on 16 vCPUs (AMD EPYC, Intel Xeon).", "HSE06 single point, 4 runs (180 atoms): 775 to 987 s each on 16 vCPUs (AMD EPYC, Intel Xeon)."]}